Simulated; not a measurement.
{"material": "amorphous SrTiO₃", "defect": "electrons trapped by the film itself, singly and as a closed-shell pair", "method": "These results are calculated by density functional theory, in the hybrid HSE06 unless a key names another functional. The film is modelled by 6 periodic cells, with no surface, which were chosen from 8 for a low energy and a wide gap. First the learned potential PET-MAD-S 1.6 quenched them from the melt at about 60 K/ps, with springs to keep hot anions from pairing. r²SCAN then aged each by keeping whichever of over 100 local disturbances lowered it, and r²SCAN+rVV10 relaxed it to zero stress. Plain r²SCAN then relaxed its atoms once more. Each site is one cell, with the deepest trap that was found in it at each charge. A pair can lie elsewhere than a single carrier, or switch several bonds, so U needn't be one trap's. Our plane-wave PAW DFT code relaxed each charge at fixed volume and spin, first in r²SCAN (500 eV) from distorted starts and from the neighbouring charges' structures, and then in HSE06 (450 eV) from the best of those, at Γ. Spin–orbit coupling and zero-point motion are left out. Charged cells have Kumagai and Oba's correction, and vertical levels that of Gake et al., both in our own code, with the film's dielectric constants from perturbation theory in r²SCAN, at Γ in one to three of its cells.", "known_error": "In our tests, mostly on vacancies, H and main-group guests in oxides and nitrides, a site's thermodynamic level in HSE06 moved by 0.05 eV in VASP at the same structures (root mean square), by 0.2 in a cell four times as large, and by 0.2 with 60% more starts, which moved a mean of six sites by 0.1. Most hardly moved, and a few by 1 eV or more. Those starts moved HSE06's vertical levels by 0.4 eV, and formation energies in both HSE06 and r²SCAN by 0.2, apart from two sites in Si₃N₄. Where we compared them, HSE06's gaps of such cells lay from about 1.5 eV under measured ones (SiO₂ and AlN) to about 1 over (Nb₂O₅), so whether a level near an edge is in a real film's gap isn't settled.", "check_against_measurements": "In HSE06, eleven vertical levels in amorphous oxides were 0.9 eV from measured absorption, photoemission and detrapping energies (root mean square), which misses our bar of 0.6, though an absorption also has the attraction that these leave out. The error in a change was 1.2 eV, against 2.1 for predicting none. HSE06's thermodynamic levels in two silicate glasses failed against redox potentials in melts: under 80% of pairs were in order, and changes were worse than predicting none. A melt compensates each charge and these cells don't, and the errors follow the defect's charge, by about 1 eV for each unit.", "definitions": "A level is the Fermi level at which two relaxed charges are equal in energy, whatever barrier lies between them. A vertical level keeps the atoms of its first charge, and has no attraction between electron and hole. Each method's edges are its own highest filled and lowest empty levels of the same cell with nothing added. They can be tail states, and they and the film's own traps can lie on the miscoordinated atoms that a fast quench leaves. U is the level at which a charge gains an electron less that at which it loses one. A carrier counts as spread if under about half of it lies in a sphere of 15 atoms' volume. So small a cell can't hold a shallow, hydrogen-like state. A state with no unpaired electron is spin-restricted. Each method has its own state of each charge, which is the lowest that it found, except that one with a spread carrier has to be 0.7 eV lower to count. Charges that weren't tried can be lower, as the film itself can trap further carriers. A bond is any contact within 0.45 Å of the covalent radii's sum that no third atom bridges at over 80°. An atom's spin or share is that in its Voronoi cell.", "charges_tried": ["0", "−1", "−2"], "site": "6 of 6", "the_host_cells_atoms_by_number_of_bonds_in_r2scan": {"O": {"3": 15, "4": 42, "5": 6}, "Sr": {"6": 11, "7": 8, "8": 1, "9": 1}, "Ti": {"4": 4, "5": 14, "6": 3}}, "structure_before_relaxing_made_from_the_r2scan_host": {"lattice_angstrom": [[11.464, -0.147, -0.447], [-0.154, 11.948, -0.421], [-0.447, -0.413, 11.428]], "positions_angstrom": {"O1": [4.31, 3.38, 9.36], "O2": [9.69, 2.87, 1.45], "O3": [8.08, 9.52, 4.26], "O4": [0.43, 6.87, 7.25], "O5": [6.58, 5.36, 3.87], "O6": [7.07, 0.87, 1.46], "O7": [7.52, 3.92, 6.36], "O8": [5.19, -0.93, 2.92], "O9": [7.19, 2.65, 3.82], "O10": [8.88, 6.12, 5.21], "O11": [7.05, 2.69, 9.05], "O12": [3.0, 1.27, 5.42], "O13": [4.78, 1.73, 2.46], "O14": [0.93, 8.01, 1.34], "O15": [8.18, -0.38, 10.66], "O16": [4.66, 0.26, 7.65], "O17": [10.14, 4.43, 7.77], "O18": [1.79, -0.39, 3.72], "O19": [7.83, 6.13, 10.12], "O20": [3.42, 10.36, 5.35], "O21": [0.75, 3.83, 2.87], "O22": [0.67, 9.39, 8.2], "O23": [5.13, 7.46, 9.71], "O24": [3.5, 4.39, 2.93], "O25": [7.54, 9.97, 1.96], "O26": [10.21, 2.98, 10.03], "O27": [7.76, 8.87, 10.9], "O28": [2.24, 0.09, 9.33], "O29": [3.18, 11.22, 0.6], "O30": [6.79, 10.86, 7.37], "O31": [3.06, 5.73, 0.04], "O32": [0.88, 8.82, 4.51], "O33": [1.3, 3.81, 8.76], "O34": [4.83, 3.07, 6.74], "O35": [3.97, 6.83, 6.81], "O36": [10.84, 1.75, 5.72], "O37": [5.46, 8.34, 3.36], "O38": [3.59, 8.27, 0.69], "O39": [1.95, 7.58, 9.74], "O40": [10.67, 0.25, 8.13], "O41": [9.93, 7.79, 8.66], "O42": [2.42, 6.94, 3.24], "O43": [9.62, 3.89, 3.94], "O44": [1.74, 13.85, 0.25], "O45": [2.19, 4.71, 5.31], "O46": [6.28, 3.77, 1.0], "O47": [10.16, 11.2, 3.99], "O48": [0.96, -0.41, 6.83], "O49": [0.28, 11.16, 10.4], "O50": [0.02, 6.1, 3.89], "O51": [5.96, 10.94, -0.27], "O52": [9.46, 11.41, 1.33], "O53": [9.42, 10.22, 6.47], "O54": [11.48, 5.94, 9.88], "O55": [5.78, 5.48, 8.02], "O56": [9.65, 5.66, 1.39], "O57": [6.95, 8.0, 7.32], "O58": [5.99, 10.86, 4.99], "O59": [8.29, 12.49, 5.51], "O60": [6.77, 7.04, 0.91], "O61": [4.46, 1.14, -0.2], "O62": [4.41, 9.28, 7.78], "O63": [10.13, 8.52, 2.48], "Sr64": [3.89, 3.49, 0.31], "Sr65": [10.22, 7.59, -0.14], "Sr66": [6.01, 0.56, 9.74], "Sr67": [2.36, 1.96, 3.14], "Sr68": [8.29, 5.99, 7.67], "Sr69": [3.59, 9.28, 10.15], "Sr70": [4.72, 6.38, 1.99], "Sr71": [8.01, 7.13, 2.96], "Sr72": [2.77, 2.01, 7.79], "Sr73": [3.09, 5.48, 8.91], "Sr74": [3.0, 9.61, 2.59], "Sr75": [2.31, 8.43, 6.42], "Sr76": [10.79, 1.31, -0.15], "Sr77": [4.66, 5.04, 5.36], "Sr78": [9.36, 1.48, 3.55], "Sr79": [5.55, 1.36, 5.23], "Sr80": [10.24, 8.23, 5.43], "Sr81": [8.5, 9.7, 8.68], "Sr82": [-0.11, 4.65, 6.13], "Sr83": [9.02, 2.29, 7.72], "Sr84": [8.36, 4.29, -0.25], "Ti85": [6.25, 9.88, 3.34], "Ti86": [-0.22, 4.34, 9.6], "Ti87": [1.97, 5.11, 3.6], "Ti88": [6.66, 7.31, 10.78], "Ti89": [2.22, 7.31, 0.08], "Ti90": [5.35, 7.49, 7.83], "Ti91": [0.61, 7.66, 3.21], "Ti92": [0.2, 7.6, 8.84], "Ti93": [10.5, 12.01, 5.73], "Ti94": [10.42, 4.31, 2.32], "Ti95": [2.57, 0.51, -0.16], "Ti96": [5.1, 0.06, 1.31], "Ti97": [4.94, 10.64, 6.63], "Ti98": [9.34, 10.14, 2.73], "Ti99": [2.25, -0.34, 5.41], "Ti100": [7.82, 10.8, 5.8], "Ti101": [5.7, 3.65, 8.21], "Ti102": [0.48, 11.2, 8.55], "Ti103": [7.86, 11.07, 0.25], "Ti104": [7.96, 4.55, 4.74], "Ti105": [6.44, 2.46, 2.19]}}, "gap_in_hse06_ev": 4.64, "gap_in_r2scan_ev": 3.29, "levels": [{"charges": "0/−1", "above_valence_edge_in_hse06_ev": 3.93, "below_conduction_edge_in_hse06_ev": 0.71, "above_valence_edge_in_r2scan_ev": 3.27}, {"charges": "−1/−2", "above_valence_edge_in_hse06_ev": 4.94, "below_conduction_edge_in_hse06_ev": -0.31, "above_valence_edge_in_r2scan_ev": 3.89, "notes_on_hse06": ["Here it lies above the conduction edge, so charge −2 is at best metastable."]}, {"charges": "0/−2", "above_valence_edge_in_hse06_ev": 4.44, "below_conduction_edge_in_hse06_ev": 0.2, "above_valence_edge_in_r2scan_ev": 3.58}], "vertical_levels": [{"from_charge": "−1", "to_charge": "0", "above_valence_edge_in_hse06_ev": 2.7, "below_conduction_edge_in_hse06_ev": 1.94}, {"from_charge": "−2", "to_charge": "−1", "above_valence_edge_in_hse06_ev": 3.79, "below_conduction_edge_in_hse06_ev": 0.85}], "u_by_charge_in_hse06_ev": {"−1": 1.02}, "states_in_hse06": [{"charge": "0", "unpaired_electrons": 0, "lowest_of_the_charges_tried_at_fermi_levels": "below 3.93 eV", "unpaired_electrons_tried_in_either_method": [0], "starts": {"HSE06": 1, "r²SCAN": 2}, "largest_force_ev_per_angstrom": 0.039}, {"charge": "−1", "unpaired_electrons": 1, "carriers": "bound", "lowest_of_the_charges_tried_at_fermi_levels": "above 3.93 eV", "correction_included_in_hse06_ev": 0.11, "atoms_with_most_spin": [{"atom": "Ti96", "spin": 0.79, "bonds": "O at 1.94, O at 2.00, O at 2.02, O at 2.10, O at 2.13, O at 2.13 Å"}], "other_minima": [{"uncorrected_energy_over_this_in_hse06_ev": 0.1, "unpaired_electrons": 1}, {"uncorrected_energy_over_this_in_hse06_ev": 0.22, "unpaired_electrons": 1}], "unpaired_electrons_tried_in_either_method": [1], "starts": {"HSE06": 6, "r²SCAN": 8}, "largest_force_ev_per_angstrom": 0.021, "relaxed_positions_of_atoms_that_moved_over_0.15_angstrom": {"O13": [4.73, 1.8, 2.59]}}, {"charge": "−2", "unpaired_electrons": 0, "carriers": "bound", "correction_included_in_hse06_ev": 0.42, "trapped_pairs": [{"what": "a pair of electrons", "mainly_on": [{"atom": "Ti96", "share": 0.4, "bonds": "O at 1.92, O at 2.02, O at 2.07, O at 2.09, O at 2.14, O at 2.23 Å"}, {"atom": "Ti103", "share": 0.17, "bonds": "O at 1.86, O at 1.90, O at 1.94, O at 2.02, O at 2.21, O at 2.27 Å"}, {"atom": "Ti105", "share": 0.14, "bonds": "O at 1.78, O at 1.84, O at 1.85, O at 1.89 Å"}]}], "unpaired_electrons_tried_in_either_method": [0], "starts": {"HSE06": 1, "r²SCAN": 8}, "largest_force_ev_per_angstrom": 0.032, "relaxed_positions_of_atoms_that_moved_over_0.15_angstrom": {"O6": [7.26, 0.9, 1.59], "O13": [4.67, 1.81, 2.55], "O51": [5.98, 10.94, -0.51], "O52": [9.65, 11.34, 1.31], "Sr74": [3.04, 9.72, 2.49], "Sr79": [5.42, 1.31, 5.13], "Ti96": [5.31, 0.17, 1.33], "Ti103": [7.68, 11.2, 0.31]}}]}